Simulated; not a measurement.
{"series": "β-Hydride elimination from OiPr in Ge(OiPr)Z3, in the gas", "what_changes": "the ligand Z, which stays", "about": "These values are gathered from the members' own records, and the series may have further members that aren't given here. A pair of members is compared in the methods that have both. The methods disagree on it if two put it in opposite orders, each by more than any stated margin, and it's otherwise too close to tell if one is within that margin. Signs are counted likewise. A percentage is null where the mean size is within the margin. Agreement between methods doesn't show that they're right.", "quantities": [{"quantity": "the reaction's enthalpy at 298 K, in kJ/mol", "methods_and_checks": ["Single points, in Gaussian bases, on PBE0-D3(BJ) structures, with shared vibrational and spin–orbit terms. CCSD(T) is in a triple-zeta basis, with MP2's correction to quadruple zeta. A member may never have been made. The check that follows covers only the members that are marked as within it. On 16 measured enthalpies of reductive elimination (of H2, CH4, SiH4 or a halogen, mostly from groups 13 and 14), ωB97M-V is off by a mean of 11 kJ/mol (3.7%), and passes the marks that were set beforehand."], "members": [{"member": "GeH3(OiPr) (Z = H)", "ωB97M-V": 63.1, "PBE0-D3(BJ)": 65.7, "r²SCAN-D4": 61.6, "ωB97M(2)": 66.0, "CCSD(T)": 67.2}, {"member": "GeMe3(OiPr) (Z = Me)", "ωB97M-V": 89.9, "PBE0-D3(BJ)": 90.7, "r²SCAN-D4": 88.5, "ωB97M(2)": 92.1, "CCSD(T)": 94.2}, {"member": "GeCl3(OiPr) (Z = Cl)", "ωB97M-V": 85.2, "PBE0-D3(BJ)": 87.0, "r²SCAN-D4": 86.7, "ωB97M(2)": 90.8, "CCSD(T)": 92.0}, {"member": "Ge(OiPr)4 (Z = OiPr, isopropoxo)", "ωB97M-V": 99.2, "PBE0-D3(BJ)": 99.3, "r²SCAN-D4": 99.2, "ωB97M(2)": 101.8}], "agreement": {"margin": 4.0, "all methods": {"on_each_member's_sign": {"agree": 4, "disagree": 0}, "on_each_pair's_order": {"agree": 5, "disagree": 0, "too_close_to_tell": 1}}, "PBE0-D3(BJ) against ωB97M-V": {"on_each_member's_sign": {"agree": 4, "disagree": 0}, "on_each_pair's_order": {"agree": 5, "disagree": 0, "too_close_to_tell": 1}, "mean_difference": 1.32, "mean_absolute_difference_as_percent_of_the_mean_size": 1.6, "mean_absolute_difference_in_changes_between_members_as_percent_of_their_mean_size": 7.5}, "r²SCAN-D4 against ωB97M-V": {"on_each_member's_sign": {"agree": 4, "disagree": 0}, "on_each_pair's_order": {"agree": 5, "disagree": 0, "too_close_to_tell": 1}, "mean_difference": -0.35, "mean_absolute_difference_as_percent_of_the_mean_size": 1.3, "mean_absolute_difference_in_changes_between_members_as_percent_of_their_mean_size": 9.2}, "ωB97M(2) against ωB97M-V": {"on_each_member's_sign": {"agree": 4, "disagree": 0}, "on_each_pair's_order": {"agree": 5, "disagree": 0, "too_close_to_tell": 1}, "mean_difference": 3.32, "mean_absolute_difference_as_percent_of_the_mean_size": 3.9, "mean_absolute_difference_in_changes_between_members_as_percent_of_their_mean_size": 9.3}, "CCSD(T) against ωB97M-V": {"on_each_member's_sign": {"agree": 3, "disagree": 0}, "on_each_pair's_order": {"agree": 2, "disagree": 0, "too_close_to_tell": 1}, "mean_difference": 5.07, "mean_absolute_difference_as_percent_of_the_mean_size": 6.4, "mean_absolute_difference_in_changes_between_members_as_percent_of_their_mean_size": 10.1}}}, {"quantity": "the saddle point's enthalpy over the separate reactants at 298 K, in kJ/mol", "methods_and_checks": ["Single points, in Gaussian bases, on PBE0-D3(BJ) structures, with shared vibrational and spin–orbit terms. CCSD(T) is in a triple-zeta basis, with MP2's correction to quadruple zeta. A member may never have been made. The check that follows covers only the members that are marked as within it. A check on 9 measured activation energies (of β-hydride elimination from alkyls of B, Al and Ga, and of the decay of SiH4, Si2H6 and GeH4) missed its marks, as only 5 gave a saddle in PBE0. With ωB97M-V added for such saddles, 9 of the same cases give one, and ωB97M-V is off by a mean of 10 kJ/mol (6.3%), and most on Si2H6, whose saddle lies under its products. Its changes between like molecules are 83% off, and too few are clear for a verdict."], "members": [{"member": "GeH3(OiPr) (Z = H)", "ωB97M-V": 255.3, "PBE0-D3(BJ)": 244.7, "r²SCAN-D4": 240.1, "ωB97M(2)": 261.5, "CCSD(T)": 262.8}, {"member": "GeMe3(OiPr) (Z = Me)", "ωB97M-V": 247.8, "PBE0-D3(BJ)": 237.8, "r²SCAN-D4": 231.5, "ωB97M(2)": 252.3, "CCSD(T)": 254.1}, {"member": "GeCl3(OiPr) (Z = Cl)", "ωB97M-V": 248.2, "PBE0-D3(BJ)": 236.5, "r²SCAN-D4": 229.3, "ωB97M(2)": 255.5, "CCSD(T)": 258.1}, {"member": "Ge(OiPr)4 (Z = OiPr, isopropoxo)", "ωB97M-V": 241.0, "PBE0-D3(BJ)": 231.5, "r²SCAN-D4": 217.8, "ωB97M(2)": 244.2}], "agreement": {"margin": 4.0, "all methods": {"on_each_member's_sign": {"agree": 4, "disagree": 0}, "on_each_pair's_order": {"agree": 5, "disagree": 0, "too_close_to_tell": 1}}, "PBE0-D3(BJ) against ωB97M-V": {"on_each_member's_sign": {"agree": 4, "disagree": 0}, "on_each_pair's_order": {"agree": 5, "disagree": 0, "too_close_to_tell": 1}, "mean_difference": -10.5, "mean_absolute_difference_as_percent_of_the_mean_size": 4.2, "mean_absolute_difference_in_changes_between_members_as_percent_of_their_mean_size": 16.6}, "r²SCAN-D4 against ωB97M-V": {"on_each_member's_sign": {"agree": 4, "disagree": 0}, "on_each_pair's_order": {"agree": 5, "disagree": 0, "too_close_to_tell": 1}, "mean_difference": -18.4, "mean_absolute_difference_as_percent_of_the_mean_size": 7.4, "mean_absolute_difference_in_changes_between_members_as_percent_of_their_mean_size": 61.4}, "ωB97M(2) against ωB97M-V": {"on_each_member's_sign": {"agree": 4, "disagree": 0}, "on_each_pair's_order": {"agree": 5, "disagree": 0, "too_close_to_tell": 1}, "mean_difference": 5.3, "mean_absolute_difference_as_percent_of_the_mean_size": 2.1, "mean_absolute_difference_in_changes_between_members_as_percent_of_their_mean_size": 32.3}, "CCSD(T) against ωB97M-V": {"on_each_member's_sign": {"agree": 3, "disagree": 0}, "on_each_pair's_order": {"agree": 2, "disagree": 0, "too_close_to_tell": 1}, "mean_difference": 7.9, "mean_absolute_difference_as_percent_of_the_mean_size": 3.2, "mean_absolute_difference_in_changes_between_members_as_percent_of_their_mean_size": 48.0}}}]}